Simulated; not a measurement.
{"formula": "CsV3F9", "space_group": "P6/mmm", "property": "electric field gradients and quadrupole couplings", "method": {"name": "r²SCAN+U (U = 1 eV on V)", "program": "dft", "known_error": "In our tests on 74 crystals, none a known magnet or with a U, 83 quadrupole couplings lay typically 10% from the measured ones, but small ones can be far off, and in four salts with nearly degenerate d orbitals Fe's Mössbauer splittings were mostly 1.6 to 3 times too large."}, "notes": ["The gradients are for atoms at rest. Vzz is the tensor's principal value of largest size. A coupling is the size of eQVzz/h, for the isotope's tabulated quadrupole moment Q (Stone, IAEA, INDC(NDS)-0833, 2021). A site's number counts its element's sites in the structure's order.", "The gradients are those of the magnetic state, whose order, uneven filling of the orbitals or slight distortion can give a site a gradient or an asymmetry that the structure's symmetry forbids. Where it makes a site's atoms differ, the largest is given. An NQR line leaves out the hyperfine field of that order, which would split it.", "The remaining notes are on the crystal's structure and ground state.", "r²SCAN+U can choose the wrong magnetic order, or give one to a crystal that really has none."], "caution": "Some of these results are doubtful; see the notes after them.", "values": {"sites": {"Cs": {"Vzz_1e21_V_per_m2": 4.76, "asymmetry": 0.0, "isotope": "133Cs", "quadrupole_coupling_size_MHz": 0.395, "highest_NQR_line_MHz": 0.085}, "V": {"Vzz_1e21_V_per_m2": -5.2, "asymmetry": 0.3, "Vzz_axis": "at right angles to c", "isotope": "51V", "quadrupole_coupling_size_MHz": 6.54, "highest_NQR_line_MHz": 1.39}, "F1": {"Vzz_1e21_V_per_m2": 9.48, "asymmetry": 0.55}, "F2": {"Vzz_1e21_V_per_m2": 7.61, "asymmetry": 0.16}}}, "structure": {"cell": {"a": 7.543, "c": 3.92}, "sites": [["Cs", "1a", 0, 0, 0], ["V", "3g", 0.5, 0, 0.5], ["F", "3f", 0.5, 0, 0], ["F", "6m", 0.2031, 0.4062, 0.5]], "relaxed_in": "r²SCAN+U (U = 1 eV on V)", "starting_structure": "a calculated one from the Alexandria database"}, "ground_state": {"method": "r²SCAN+U", "program": "dft", "energy_above_hull_meV_per_atom": 0, "magnetic_order": "ferromagnetic"}, "notes_on_the_results": {"notes": ["By Löwdin's projections, V's d orbitals hold 3.18 electrons, and dxy + dx²−y² − (dxz + dyz)/2 − dz² is −0.41, with z along the axis of Vzz. These counts move charge from anions to cations, so they compare only between sites with like neighbours, and to about 0.03 electron. A positive imbalance makes Vzz more positive, but uneven p orbitals, which aren't counted, often outweigh it.", "At Cs, F1 and F2, a coarser mesh of k-points may change the gradient by up to a quarter, or by 0.04 × 10²¹ V/m² where it is small.", "The remaining notes are on the crystal's structure and ground state.", "The electrons with a U may settle in several states, and this is the lowest that a search found in this cell.", "The crystal comes out as a metal with its U, which suits insulators: a U favours moments, and an order of charges or orbitals that would open a gap can be missed."]}, "run_times": {"this_property": ["r²SCAN+U single point with electric field gradients, 2 runs (13 atoms, spin-polarised): 9 s (637 k-points) and 55 s (1,296 k-points) on 16 vCPUs.", "r²SCAN+U single point (13 atoms, 784 k-points, spin-polarised): 44 s on 16 vCPUs (Intel Xeon).", "Together these used 29 vCPU-minutes."]}}